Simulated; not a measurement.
{"film": "amorphous In–Ga–Zn oxide (In:Ga:Zn = 2:3:1)", "defect": "one added H", "method": "Plane-wave PAW DFT in VASP 6.6.1, with the potentials In_d, Ga_d_GW, Zn, O and H, at 450 eV, in a periodic amorphous cell of about 72 metal atoms, made self-consistent at the one k-point (¼, ¼, ¼). Each run begins with a rough one in PBEsol, which in a charged cell gives a BRMIX warning, as it starts from neutral atoms. Every run is a single point at a structure that r²SCAN relaxed in our DFT code, in a cell that a learned potential had quenched. A defect's structure is a minimum from a search about one site. It needn't be the lowest there, nor its charge the stable one. The cell has one defect for about 100 O, and a uniform background cancels any charge. Its O are matched to the perfect film's by the least movement, which also names any vacant site, and a distance from the defect is from the nearest of that site and its H. r²SCAN and LAK are meta-GGAs, and HSE06 is a screened hybrid. A shift is a core electron's binding energy, as XPS sees it, less its element's mean in the perfect cell. An initial-state shift has no hole, and is that of the depth of r²SCAN's 1s level, for the metals too. A shift with the hole comes from the cost in total energy of taking an electron from one atom's O 1s, In 3d, Ga 2p or Zn 2p shell and out of the cell, while the valence electrons relax, without spin, and the atoms and the other core electrons are held. That cost less the 1s level's depth is set against its mean over eight O, or two atoms of that metal, drawn at random from the perfect cell, and the difference is added to the initial-state shift. A defect's cell is aligned with the perfect one on the levels of the half of the atoms that lie furthest from the defect. The atoms described are any hydroxyl's O, the nearest metal to any H on metal and, where electrons are trapped, the nearby metal or pair of metals whose spheres gain most s electrons in r²SCAN. Beside an H, those must also match the metals that hold the electrons in our DFT code. If that leaves no O or no metal, the most changed one is added, which is that within 4 Å whose 1s level the defect moves most, up or down. In, Ga and Zn count as bonded to O within 2.65, 2.35 and 2.5 Å, and to H within 2.45, 2.2 and 2.25, and H to O within 1.3.", "film's_making": "The film is modelled by 8 cubic, periodic and stoichiometric cells of 174 atoms, with no surface and no hydrogen of their own. A learned potential cooled each from a melt, at 10 K/ps from 1,900 to 700 K, at no pressure. r²SCAN relaxed the cells to zero pressure, though a cube keeps a shear stress of about 1 GPa, and aged them: it put a vacancy (neutral, and +2) or a proton at each O, or a hydride beside each metal atom, relaxed, undid that and relaxed again, and kept any form that was over 0.04 eV lower with no O–O or metal–metal bond. A wider search can still find lower ones. A sputtered or ALD film isn't made so, and its structure may differ.", "known_errors": "An initial-state shift can have the wrong sign beside a defect: in our first 450 or so defects, r²SCAN's hole added 0.4 to 1.0 eV at a hydroxyl, and took 0.3 to 1.0 eV from a metal with trapped electrons, 0.2 ± 0.1 from a hydride's metal and 0.1 ± 0.2 from an O beside a vacancy. Beside a charged defect that was alone, with no free carriers, the shifts would be roughly 0.2 eV higher for each positive charge and lower for each negative one, which can be 100% of them, and that isn't added. The few drawn atoms leave the zero of the shifts with a hole unsure by about 0.04 eV, or 8% of a shift of 0.5 eV. In five defects' cells, a cutoff of 600 eV or four k-points moved r²SCAN's shifts by at most 0.01 eV, or 2% of their mean size. Between gases, such shifts were within about 5% of those of PySCF with all electrons, though each metal had only two or three gases. No larger cell was tried, and no second code has repeated a film.", "lab_check": "Against hydroxyls' measured O 1s shifts in eight crystalline hydroxides and oxyhydroxides, r²SCAN's were 14% (0.16 eV) off on average, mostly too small, which passes our bar of 25%. LAK's and HSE06's were 12% off. In amorphous InGaZnO₄, ZnGa₂O₄ and ZnAl₂O₄, seven separations of O 1s from a metal's line, less the same in that metal's own oxide, were 92% (0.23 eV) off in r²SCAN, which misses that bar, though the sources themselves scatter by 0.1 to 0.3 eV. The shifts of metal–metal bonds in GaSe and InSe had the right sign and were 33% too small, but are too few for a test. No shift at a vacancy or a hydride was checked.", "series": "XPS shifts: added H atoms in amorphous In–Ga–Zn oxide (In:Ga:Zn = 2:3:1)", "cell": {"name": "cell 5, site 104", "atoms_with_no_defect": "In24 Ga36 Zn12 O102", "side_Å": 12.95, "film's_density_g/cm³": 5.81}, "charge": "−1", "hydrogen_is": "H on metal", "atoms_within_4_Å_of_the_defect_or_described_below,_by_their_numbers_in_this_cell,_xyz_in_Å": "H 174: 0.00 0.00 0.00; In 14: 0.01 -0.83 -1.73; In 11: 0.95 0.50 1.60; O 163: -2.17 0.43 1.19; O 118: 1.56 2.05 0.32; O 79: 0.94 -2.40 -0.62; O 134: -2.03 -1.39 -1.09; O 113: 1.82 0.39 -2.07; In 23: -1.59 -1.56 1.72; O 155: 0.41 -1.26 2.63; Ga 55: -2.94 0.10 -0.44; O 102: 2.88 -0.18 0.81; O 170: -1.27 2.84 0.02; Ga 24: 2.85 1.05 -0.70; O 98: -0.09 1.88 2.73; Ga 32: 0.39 3.37 -0.31; O 173: -0.95 0.27 -3.30; Ga 37: 0.93 -3.55 0.77; In 0: -2.03 2.45 2.05; O 119: -3.17 1.39 -1.73; O 82: -0.70 -3.50 1.60; O 140: 0.50 -2.38 -3.10", "about_this_form": ["This form came from a search for H on metal, which usually isn't the lowest at this charge: in r²SCAN a hydroxyl beside a metal–metal bond is often lower.", "The film doesn't go back once this defect is undone, so its changes include a lasting rearrangement."], "atoms": [{"line": "O 1s of atom 79", "is": "the most changed O within 4 Å", "neighbours_(and_how_many_O_each_metal_has)": "Ga at 1.80 Å (4 O), Ga at 1.95 Å (5 O), In at 2.14 Å (5 O)", "from_the_defect_Å": 2.65, "in_the_perfect_film": "Ga at 1.91 Å (4 O), In at 2.14 Å (5 O), In at 2.38 Å (6 O), In at 2.39 Å (6 O)", "moved_from_there_Å": 1.41, "initial-state_shift_in_r²SCAN_eV": -1.11, "of_which_the_change_from_the_perfect_film_eV": -1.24, "shift_with_the_hole_eV": {"r²SCAN": -1.0, "LAK": -1.0, "HSE06": -1.03}}, {"line": "In 3d of atom 14", "is": "the nearest metal to an H on metal", "neighbours": "O at 2.13, 2.14, 2.14, 2.21 and 2.21 Å; H at 1.92 Å; nearest metal Ga at 3.17 Å", "from_the_defect_Å": 1.92, "in_the_perfect_film": "O at 2.07, 2.08, 2.14, 2.15 and 2.17 Å; nearest metal Ga at 3.26 Å", "moved_from_there_Å": 0.11, "initial-state_shift_in_r²SCAN_eV": -0.49, "of_which_the_change_from_the_perfect_film_eV": -0.42, "shift_with_the_hole_eV": {"r²SCAN": -0.54, "LAK": -0.59, "HSE06": -0.56}}], "other_atoms_within_4_Å": {"columns": "the atom (and its neighbours), its distance from the defect in Å, its initial-state shift in r²SCAN, and the change in that from the perfect film, in eV", "rows": ["In 11 (5 O and 1 H, was 6 O) 1.92 -0.21 -0.22", "O 163 (In2Ga) 2.51 -0.36 -0.21", "O 118 (InGa2Zn) 2.60 0.11 -0.20", "O 134 (InGa2) 2.69 0.21 0.13", "O 113 (InGa2) 2.79 0.09 -0.25", "In 23 (5 O, was 6 O) 2.81 -0.19 0.23", "O 155 (In4) 2.95 -0.17 0.28", "Ga 55 (4 O) 2.97 0.01 0.02", "O 102 (InGa2) 2.99 -0.36 -0.10", "O 170 (In2Ga) 3.11 -0.13 0.04", "Ga 24 (5 O) 3.12 -0.02 0.02", "O 98 (In3) 3.32 -0.63 -0.01", "Ga 32 (4 O) 3.41 -0.16 -0.04", "O 173 (In2Ga) 3.44 -0.68 -0.17", "Ga 37 (4 O) 3.75 -0.61 -0.68", "In 0 (7 O, was 6 O) 3.79 0.00 -0.03", "O 119 (InGa2) 3.87 0.40 0.03", "O 82 (InGa2) 3.92 -0.13 0.20", "O 140 (In2Ga) 3.94 -0.95 -0.77"]}, "initial-state_shifts_in_r²SCAN_of_the_cell's_102_O": {"mean_change_from_the_perfect_film_of_the_13_within_4_Å_eV": -0.17, "greatest_eV": {"here": 0.94, "at_the_same_sites_in_the_perfect_film": 1.01}, "number_over_+0.8_eV": {"here": 2, "at_the_same_sites_in_the_perfect_film": 2}}, "rough_addition_to_the_shifts_beside_the_defect_if_it_were_alone,_with_no_background_or_free_carriers,_as_a_point_charge_in_the_film's_calculated_static_permittivity_eV": -0.2, "mean_seconds_for_one_hole_on_16_vCPUs,_with_the_last_two_starting_from_r²SCAN's_orbitals": {"the start in PBEsol": 244, "r²SCAN": 357, "LAK": 416, "HSE06": 2719}, "run_times": ["r²SCAN ground state, with core levels and field gradients, in VASP, 2 runs (174 to 175 atoms): 714 to 768 s each on 16 vCPUs (AMD EPYC, Intel Xeon).", "single points with a core hole in r²SCAN, then LAK, then HSE06, in VASP, 2 runs (175 atoms): 3,365 to 4,107 s each on 16 vCPUs (AMD EPYC).", "LAK ground state, with core levels and field gradients, in VASP (175 atoms): 676 s on 16 vCPUs (AMD EPYC).", "HSE06 ground state, with core levels and field gradients, in VASP (175 atoms): 3,242 s on 16 vCPUs (Intel Xeon)."]}